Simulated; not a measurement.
{"formula": "Sc4CoRh2Ga", "space_group": "R-3m", "property": "Bader charges", "method": {"name": "r²SCAN, with Bader's analysis of the density", "program": "our DFT code", "known_error": "In our tests on over 100 crystals, our DFT code's and VASP's mean charges of an element differed by 0.01 e in the median, and by about 0.3 e at most, in perchlorates, where our DFT code's match a calculation with all the electrons."}, "notes": ["A Bader charge is not an oxidation state: in a salt it's usually smaller, and in an alloy it also counts how the atoms share the space.", "Our own script averages the atoms' charges, and gives any maximum of the density on a bond between two like atoms of a non-metal or metalloid to those atoms.", "Electrons between the atoms, as in an electride, count as an atom's unless the density has a maximum there.", "The remaining notes are on the crystal's structure and ground state.", "r²SCAN puts the magnetic metals Cr, Fe and Co too low in energy beside many of their compounds, so one that has been made can seem unstable, most of all where that element is among its competing phases.", "r²SCAN can give a metal moments that are too large, or that the real one lacks, and can choose the wrong order."], "values": {"mean_charges_e": {"Sc": 1.52, "Co": -1.12, "Rh": -1.93, "Ga": -1.1}, "mean_basin_volumes_Å3": {"Sc": 10.7, "Co": 19.5, "Rh": 25.8, "Ga": 21.9}}, "structure": {"cell": {"a": 4.572, "c": 22.479}, "sites": [["Sc", "6c", 0, 0, 0.1209], ["Sc", "6c", 0, 0, 0.3717], ["Co", "3a", 0, 0, 0], ["Rh", "6c", 0, 0, 0.2497], ["Ga", "3b", 0, 0, 0.5]], "relaxed_in": "r²SCAN", "starting_structure": "a calculated one from the Alexandria database"}, "ground_state": {"method": "r²SCAN", "program": "our DFT code", "energy_above_hull_meV_per_atom": 55, "magnetic_order": "antiferromagnetic"}, "run_times": {"this_property": ["Our DFT code, r²SCAN single point with Bader charges (16 atoms, 432 k-points, spin-polarised): 34 s on 16 vCPUs (AMD EPYC)."]}}